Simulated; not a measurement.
{"formula": "K3Ca2VF9", "space_group": "P-3m1", "property": "band gap", "method": {"name": "HSE06, without phonons or spin–orbit coupling", "program": "dft", "known_error": "In our tests on 44 magnetic insulators of 3d metals, HSE06 missed the measured gap, mostly an edge of absorption, by 0.7 eV on average, and was usually too wide."}, "notes": ["The least direct gap is taken within one spin.", "Excitations within a partly filled d shell can absorb light far below this gap.", "The remaining notes are on the crystal's structure and ground state.", "r²SCAN+U can choose the wrong magnetic order, or give one to a crystal that really has none."], "caution": "The crystal's structure or ground state is in some doubt; see the notes after the results.", "structure": {"cell": {"a": 6.101, "c": 7.487}, "sites": [["K", "1a", 0, 0, 0], ["K", "2d", "1/3", "2/3", 0.3389], ["Ca", "2d", "1/3", "2/3", 0.8253], ["V", "1b", 0, 0, 0.5], ["F", "3e", 0.5, 0, 0], ["F", "6i", 0.1612, 0.8388, 0.6576]], "relaxed_in": "r²SCAN+U (U = 1 eV on V)", "starting_structure": "a calculated one from the Alexandria database"}, "values": {"band_gap_eV": 2.9, "gap_type": "indirect", "valence_top_at": "L", "conduction_bottom_at": "Γ", "least_direct_gap_eV": 2.98, "least_direct_gap_at": "Γ", "sizes_of_the_largest_moments_within_atomic_spheres_μB": {"V": 2.27}}, "ground_state": {"method": "r²SCAN+U", "program": "dft", "energy_above_hull_meV_per_atom": 23, "band_gap_eV": 2.05, "magnetic_order": "ferromagnetic", "kind_of_order_is_decided_in_this_method": false}, "notes_on_the_results": {"notes": ["Both edges belong to the majority spin.", "The remaining notes are on the crystal's structure and ground state.", "The magnetic order is undecided, since the lowest states are too close to rank with confidence.", "The gap depends on the order: in r²SCAN+U and on the same k-points, another state, with opposed spins and no net moment, has a gap that is 0.05 eV wider."]}, "run_times": {"this_property": ["HSE06 single point with band energies (15 atoms, 36 k-points, bands at 3 k-points, spin-polarised): 61 s on 16 vCPUs (Intel Xeon)."]}}